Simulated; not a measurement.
{"formula": "Sr2CuO2Br", "space_group": "R-3m", "property": "Bader charges", "method": {"name": "r²SCAN, with Bader's analysis of the density", "program": "our DFT code", "known_error": "In our tests on over 100 crystals, our DFT code's and VASP's mean charges of an element differed by 0.01 e in the median, and by about 0.3 e at most, in perchlorates, where our DFT code's match a calculation with all the electrons."}, "notes": ["A Bader charge is not an oxidation state: in a salt it's usually smaller, and in an alloy it also counts how the atoms share the space.", "Our own script averages the atoms' charges, and gives any maximum of the density on a bond between two like atoms of a non-metal or metalloid to those atoms.", "The remaining notes are on the crystal's structure and ground state.", "r²SCAN puts Cu's and Ag's filled d levels too high, so such a compound's gap is typically 0.8 to 1.5 eV too narrow, and can close."], "structure": {"cell": {"a": 4.043, "c": 28.322}, "sites": [["Sr", "6c", 0, 0, 0.2475], ["Cu", "3a", 0, 0, 0], ["O", "6c", 0, 0, 0.0633], ["Br", "3b", 0, 0, 0.5]], "relaxed_in": "r²SCAN", "starting_structure": "a measured one from the Crystallography Open Database"}, "values": {"mean_charges_e": {"Sr": 1.58, "Cu": 0.42, "O": -1.38, "Br": -0.82}, "mean_basin_volumes_Å3": {"Sr": 18.8, "Cu": 23.9, "O": 17.6, "Br": 37.0}}, "ground_state": {"method": "r²SCAN", "program": "our DFT code", "energy_above_hull_meV_per_atom": 0, "magnetic_order": "none"}, "run_times": {"this_property": ["Our DFT code, r²SCAN single point with Bader charges (6 atoms, 392 k-points): 7 s on 4 vCPUs (AMD EPYC)."]}}